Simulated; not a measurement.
{"formula": "WO(Se2O5)(SeO3)", "space_group": "Cc", "property": "spin–orbit splittings at the band edges", "method": {"name": "r²SCAN with spin–orbit coupling", "program": "dft", "known_error": "In our tests on 11 semiconductors with no atom heavier than tellurium, r²SCAN's split-off energies were typically 5% under the measured ones (in Carrier and Wei, arXiv:cond-mat/0403409), while its gaps are usually too narrow, and its spin splittings have had only one test against measurement (Sakano et al., arXiv:1205.3005)."}, "notes": ["The bands, and so the gap, were made self-consistent with spin–orbit coupling, with no atom moved.", "Coordinates of k are in the reciprocal axes of the conventional cell.", "The remaining notes are on the crystal's structure and ground state.", "The gap in r²SCAN+rVV10 is typically 20 to 30% too narrow, by our tests."], "structure": {"cell": {"a": 13.913, "b": 6.462, "c": 9.229, "beta": 115.97}, "sites": [["W", "4a", 0, 0.2431, 0], ["Se", "4a", 0.1051, 0.1721, 0.3981], ["Se", "4a", 0.2577, 0.442, 0.8301], ["Se", "4a", 0.3685, 0.0932, 0.1154], ["O", "4a", -0.0046, 0.1898, 0.1985], ["O", "4a", 0.0242, 0.0412, 0.4697], ["O", "4a", 0.1313, 0.3199, 0.0805], ["O", "4a", 0.179, 0.0062, 0.8753], ["O", "4a", 0.2829, 0.291, 0.7115], ["O", "4a", 0.3426, 0.3411, 0.0447], ["O", "4a", 0.3391, 0.3466, 0.3734], ["O", "4a", 0.4329, 0.0146, 0.0028], ["O", "4a", 0.483, 0.1589, 0.2875]], "relaxed_in": "r²SCAN+rVV10", "starting_structure": "a calculated one from the Alexandria database"}, "values": {"r²SCAN_gap_without_the_coupling_eV": 2.63, "r²SCAN_gap_with_the_coupling_eV": 2.59, "valence_top_at": "Γ", "conduction_bottom_at": "near k = (0.99, 0.05, 0)", "valence_spin_splitting_meV": 0, "valence_spin_splitting_coefficient_α_eV_Å": "under 0.05", "conduction_spin_splitting_meV": 10, "conduction_spin_splitting_coefficient_α_eV_Å": 0.1}, "ground_state": {"method": "r²SCAN+rVV10", "program": "dft", "energy_above_hull_meV_per_atom": 62, "magnetic_order": "none"}, "notes_on_the_results": {"notes": ["Without the coupling, neither edge is a threefold level that lies clear of the other bands, so no split-off energy is given.", "Spins at the valence edge: the band's two branches lie within 1 meV of each other. Near Γ they have no splitting that is linear in k, or one with a coefficient under 0.05 eV Å. The fit gives about 0.030, which is too small to be resolved here.", "Spins at the conduction edge: the band's two branches lie 10 meV apart. The edge lies 0.051 Å⁻¹ from the zone-boundary point k = (1, 0, 0), where time reversal makes them meet, and 2.5 meV lower than the band there. Near that point they part by 2αk, with a linear coefficient α of 0.10 eV Å along [0 1 0], 0.07 along [1 0 −3], and next to nothing at right angles to both. The spins mix Rashba's pattern with Dresselhaus's. Their component along any one axis makes up at most 70% of their squared length, with each direction of k weighted by its splitting squared. Rashba's pattern makes up 30% of the spins' squared length, with the same weights."]}, "run_times": {"this_property": ["r²SCAN single point (26 atoms, 30 k-points): 29 s on 4 vCPUs (Intel Xeon).", "r²SCAN single point (26 atoms, 108 k-points): 12 s on 16 vCPUs (AMD EPYC).", "r²SCAN single point with band energies (26 atoms, 30 k-points, bands at 84 k-points): 60 s on 16 vCPUs (Intel Xeon).", "r²SCAN single point with band energies (26 atoms, 30 k-points, bands at 11 k-points): 53 s on 4 vCPUs (Intel Xeon).", "r²SCAN+SOC single point with band energies (26 atoms, 30 k-points, with a search for the band edges over many further k-points): 64 s on 16 vCPUs (AMD EPYC).", "Together these used 42 vCPU-minutes."]}}